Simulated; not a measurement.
{"formula": "Zn2PdO4", "space_group": "Imma", "property": "orbital make-up of the electronic states", "method": {"name": "r²SCAN, with Löwdin's projections of the states", "program": "our DFT code", "known_error": "In our tests on 61 crystals, our DFT code and VASP agreed within 0.05 eV on a centre and 1 point on a share nine times in ten, but another choice of orbitals often changes a share by 10 to 60% of itself, and typically moves a centre by 0.1 eV, or by 0.3 for an early metal's d and 0.7 for a metal's p."}, "notes": ["Our DFT code projects the states on free atoms' orbitals, made orthogonal by Löwdin's method, and our own script averages over energy, so counts and shares are approximate.", "A shell's centre is the mean energy of the middle 80% of its filled states, over all its element's atoms, and its marks are the means around their 10% and 90% points. Its count includes its share of the bonds, so a formally empty shell has one too.", "What a shell has below the lowest energy that is counted, as in the 2s bands of N, O and F, is left out, so its count can be short.", "In our tests against measurement (in arXiv:1505.05245 and arXiv:2007.11150), r²SCAN put the d states of Zn and Cd 1.6 to 3.2 eV too high.", "Energies are from the valence-band top, and states are counted down to −12 eV, or −17 for Zn 3d. A shell may have gaps between its marks, so its centre is a mean and needn't be a level. Weight in a distant band can pull a mark far out, and the centre too.", "The shares of the highest filled and the lowest empty state are means over any states that are degenerate with them. Those within 0.3 eV can differ, since a flatter band nearby can outweigh that state.", "The rest of the states lies in shells that aren't named, such as most elements' outer s, or in no orbital, as between the atoms. Most metals' empty p shells aren't projected on, so their neighbours' counts and shares take in part of that weight.", "The remaining notes are on the crystal's structure and ground state.", "The gap of an oxide of Zn, Cd, In or tetravalent Sn in r²SCAN is often half the real one."], "caution": "The crystal's structure or ground state is in some doubt; see the notes after the results.", "structure": {"cell": {"a": 5.881, "b": 6.044, "c": 8.653}, "sites": [["Zn", "4c", 0.25, 0.25, 0.25], ["Zn", "4e", 0, 0.25, 0.6475], ["Pd", "4a", 0, 0, 0], ["O", "8h", 0, 0.0176, 0.2315], ["O", "8i", 0.2284, 0.25, -0.0008]], "relaxed_in": "r²SCAN", "starting_structure": "a guess, made by putting other elements into another crystal's structure, and relaxing or resizing it with learned potentials"}, "values": {"filled_shells": {"Zn 3d": {"electrons_per_atom": 9.9, "centre_eV": -5.18, "lower_mark_eV": -6.6, "upper_mark_eV": -3.1}, "Pd 4d": {"electrons_per_atom": 7.9, "centre_eV": -4.62, "lower_mark_eV": -7.2, "upper_mark_eV": -1.8}, "O 2p": {"electrons_per_atom": 5.1, "centre_eV": -4.01, "lower_mark_eV": -7.0, "upper_mark_eV": -1.3}}, "shares_within_0.3_eV_of_the_valence_band_top_percent": {"O 2p": 74, "Zn 3d": 17, "Pd 4d": 8, "the rest": 1}, "shares_within_0.3_eV_of_the_conduction_band_bottom_percent": {"Pd 4d": 47, "O 2p": 38, "Zn 3d": 1, "the rest": 14}, "shares_of_the_highest_filled_state_percent": {"O 2p": 75, "Zn 3d": 17, "Pd 4d": 8, "the rest": 1}, "shares_of_the_lowest_empty_state_percent": {"Pd 4d": 48, "O 2p": 25, "Zn 3d": 1, "the rest": 27}}, "ground_state": {"method": "r²SCAN", "program": "our DFT code", "energy_above_hull_meV_per_atom": 19, "magnetic_order": "none"}, "notes_on_the_results": {"notes": ["The remaining notes are on the crystal's structure and ground state.", "The crystal lies 19 meV per atom above another structure of this formula, one from Alexandria in space group P4_122."]}, "run_times": {"this_property": ["Our DFT code, r²SCAN single point with density of states (14 atoms, 7×7×7 k-mesh, 13×13×13 k-mesh for the density of states): 27 s on 16 vCPUs (AMD EPYC)."]}}